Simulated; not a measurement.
{"material": "Fd-3m LuIr₂(100) on Im-3m Nb(100)", "family": "joints between two conductors", "design": {"substrate": "Nb", "film": "LuIr2", "fit": 1}, "method": "One abrupt interface between two stoichiometric slabs in vacuum, at 0 K, with the film strained to the substrate. Indices are on the axes of each space group's standard setting. Each crystal was relaxed beforehand in r²SCAN+rVV10 in VASP. The learned potential PET-MAD ranked its faces and endings, and with D3 chose the arrangement, and but for magnetic metals and some other magnets set the film's thinning and inner displacements and each slab's far face, which DFT holds as they are. r²SCAN+rVV10 in our DFT code (PAW, 480 eV, dipole correction) relaxed up to 6 Å on each side of the interface, and the same atoms of each slab alone, for up to three pairs of endings. The values are those of the pair with the highest work of separation less the cost of its two cuts, which is the potential's less what the bare slabs gain in DFT.", "check_against_measurements": {"summary": "The works were compared with published values for 30 pairs. The 6 pairs of solid elements, whose values rest on estimated surface energies, were 0.27 J/m² off (root mean square), but the 24 of a metal on a carbide, nitride or boride, mostly measured as liquid drops and then raised by 28% (the median by which the solid metals' calculated surface energies exceed their liquids' measured surface tensions), were 1.3 J/m² too high on average, and their differences hardly beat predicting none (1.15 against 1.26 J/m²). The work functions of 41 faces, nearly all of elements, were 0.31 eV off, and 0.11 eV too low on average. Works between other compounds, and the distance, are unchecked. About a fifth of the library was added after this comparison: most of its magnets, ordered alloys and semimetals, every crystal of over 24 atoms, and those with Pr, Nd or a noble gas.", "properties": {"work of separation": {"bar": "missed, with an error in a change of 1.18 J/m², against a bar of 0.45 and 1.44 for predicting no change", "least_change_taken_as_resolved": "1.45 J/m²"}, "contact potential": {"bar": "missed, with an error in a change of 0.41 eV, against a bar of 0.30 and 0.82 for predicting no change", "least_change_taken_as_resolved": "0.45 eV"}}}, "known_limit": "Where our DFT code holds a lanthanide's 4f shell in the core, it uses pslibrary's PAW files with an added f projector. That projector was set by agreement with VASP, so a repeat in VASP isn't wholly independent.", "warnings": ["The 4f electrons of Lu are held in the core, as for a trivalent atom, by pslibrary's PAW files with an added f projector that was set by agreement with VASP.", "Nothing tests how far the two crystals would react in time, or whether this interface could be grown. Other faces, endings or oxygen contents can give very different values."], "caution": "Some of these results are doubtful; see the notes after them.", "substrate": {"formula": "Nb", "space_group": "Im-3m", "lattice_lengths_A": [3.294, 3.294, 3.294], "face": "(100)", "cells_in_the_ending": 1, "outer_planes_before_relaxing": "Nb, Nb at 1.6 Å", "bare_work_function_eV": 3.65}, "film": {"formula": "LuIr2", "space_group": "Fd-3m", "lattice_lengths_A": [7.431, 7.431, 7.431], "face": "(100)", "cells_in_the_ending": 1, "outer_planes_before_relaxing": "Ir₂, Lu at 0.9 Å, Ir₂ at 1.9 Å, Lu at 2.8 Å", "on_the_relaxed_bare_face": "each element's outermost atom lies at a depth of 0.0 Å for Ir and 0.7 Å for Lu", "note": "The lattice lengths are the unstrained crystal's, and the bare levels the strained film's.", "bare_work_function_eV": 4.92}, "fit": "2 cells of LuIr₂(100) on 5 of Nb(100), with [010] along [02-1], in 54.3 Å² and 77 atoms; the film is strained by −0.9% and −0.9% in the plane and +1.2% along its normal", "values": {"work_of_separation_J_per_m2": 5.15, "shortest_distance_across_A": 2.56, "contact_potential_eV": 1.28}, "standard_errors": {}, "definitions": {"work_of_separation_J_per_m2": "The energy to part the interface into two relaxed slabs, with the film still strained.", "shortest_distance_across_A": "The shortest distance between an atom of the substrate and one of the film.", "contact_potential_eV": "The film's work function less the substrate's, on the bare faces that join."}, "search": ["the learned potential PET-MAD, with D3's dispersion, relaxed 30 placings of 3 pairs of endings, and has a work of separation of 5.61 J/m² for this one", "LuIr₂ ends, before relaxing and in one cell of its face, in Ir₂, Lu at 0.9 Å, Ir₂ at 1.9 Å, Lu at 2.8 Å"], "other_endings": ["in the same DFT with LuIr₂ ending in Ir, Lu at 0.9 Å, Ir₂ at 1.9 Å, Lu at 2.8 Å (the cut goes through a plane of Ir₂, and leaves it partly filled, with Ir), which ranks 0.41 J/m² behind: contact potential +0.43 eV and work of separation 4.95 J/m², with a bare work function of 4.07 eV for LuIr₂ and Ir–Nb nearest across (its joined cell's furthest atom, of Ir, moved 2.45 Å; less sure, for a rearranged joined cell)", "in the same DFT with LuIr₂ ending in Lu, Ir₂ at 0.9 Å, Lu at 1.9 Å, Ir₂ at 2.8 Å, which ranks 1.39 J/m² behind: contact potential −0.10 eV and work of separation 3.76 J/m², with a bare work function of 3.55 eV for LuIr₂ and Ir–Nb nearest across (its joined cell's furthest atom, of Nb, moved 0.90 Å)"], "bonding": "shortest distance across 2.56 Å (Ir–Nb, the film's atom first); contacts within 1.17 times their covalent radii and 0.7 Å of both atoms' shortest: Ir–Nb 40.5 per nm² at 2.56–3.16 Å, Lu–Nb 3.7 per nm² at 2.97–3.26 Å", "structure": {"cell_A": [[3.294, 6.588, 0.0], [-6.588, 3.294, 0.0], [0.0, 0.0, 38.4]], "symbols": "Nb Nb Nb Nb Nb Nb Nb Nb Nb Nb Nb Nb Nb Nb Nb Nb Nb Nb Nb Nb Nb Nb Nb Nb Nb Nb Nb Nb Nb Nb Nb Nb Nb Nb Nb Lu Ir Ir Lu Ir Ir Lu Ir Ir Lu Ir Ir Lu Ir Ir Lu Ir Ir Lu Ir Ir Lu Ir Ir Lu Ir Ir Lu Ir Ir Lu Ir Ir Lu Ir Ir Lu Ir Ir Lu Ir Ir", "substrate_atoms": 35, "positions_from_the_learned_potential_A": [[-0.0, 3.29, 7.56], [-1.65, 4.94, 9.03], [-3.29, 3.29, 10.69], [-1.65, 4.94, 12.35], [-3.26, 3.29, 13.97], [-1.6, 4.97, 15.6], [-3.28, 3.32, 17.16], [-0.0, 6.58, 7.56], [-1.65, 8.23, 9.03], [-3.29, 6.59, 10.69], [-1.65, 8.24, 12.35], [-3.31, 6.59, 13.96], [-1.57, 8.19, 15.48], [-3.35, 6.61, 17.15], [-3.3, 3.29, 7.56], [-4.94, 4.94, 9.03], [-6.59, 3.29, 10.69], [-4.94, 4.94, 12.35], [-0.01, 0.02, 13.97], [-4.96, 4.97, 15.57], [-3.18, 9.8, 17.11], [-3.3, 6.58, 7.56], [1.65, 4.94, 9.03], [0.0, 3.29, 10.69], [1.65, 4.94, 12.35], [-0.01, 3.3, 14.01], [1.57, 4.92, 15.68], [-0.11, 3.32, 17.61], [3.29, 6.58, 7.56], [-1.65, 1.64, 9.03], [0.0, 6.59, 10.69], [-1.65, 1.65, 12.35], [0.04, 6.57, 14.02], [-1.61, 1.66, 15.72], [0.13, 6.61, 17.57], [0.55, 1.23, 30.84], [-3.23, 8.21, 30.09], [-3.89, 2.51, 30.09], [1.37, 7.01, 29.03], [-5.62, 3.28, 28.24], [-1.5, 7.43, 28.25], [2.2, 4.53, 27.23], [-4.8, 4.95, 26.36], [-0.68, 0.84, 26.36], [-1.92, 8.65, 25.41], [-3.98, 6.59, 24.47], [1.79, 5.77, 24.47], [0.57, 1.24, 23.53], [-3.16, 8.22, 22.56], [-4.03, 2.5, 22.58], [1.38, 6.98, 21.78], [-5.77, 3.28, 20.6], [-1.51, 7.33, 20.77], [2.05, 4.65, 19.71], [-4.84, 4.99, 18.65], [-1.11, 1.06, 18.9], [-1.09, 6.17, 30.84], [-1.58, 3.27, 30.09], [1.05, 4.16, 30.09], [-3.57, 5.36, 29.03], [-0.68, 4.93, 28.24], [0.14, 2.49, 28.25], [-2.74, 2.89, 27.23], [0.14, 6.59, 26.36], [-2.33, 5.78, 26.36], [-0.28, 3.71, 25.41], [-2.33, 1.65, 24.47], [-3.15, 4.12, 24.47], [-1.12, 6.17, 23.59], [-1.5, 3.31, 22.6], [0.97, 4.1, 22.61], [-3.61, 5.41, 21.63], [-0.68, 5.02, 20.83], [0.23, 2.48, 20.74], [-2.77, 2.86, 20.05], [-1.7, 8.24, 18.43], [-1.83, 5.1, 18.55]], "relaxed_positions_A": [[-0.0, 3.29, 7.56], [-1.65, 4.94, 9.03], [-3.29, 3.29, 10.69], [-1.65, 4.94, 12.35], [-3.24, 3.27, 13.96], [-1.52, 4.87, 15.51], [-3.15, 3.22, 17.16], [-0.0, 6.58, 7.56], [-1.65, 8.23, 9.03], [-3.29, 6.59, 10.69], [-1.65, 8.24, 12.35], [-3.25, 6.57, 13.97], [-1.54, 8.2, 15.51], [-3.16, 6.54, 17.25], [-3.3, 3.29, 7.56], [-4.94, 4.94, 9.03], [-6.59, 3.29, 10.69], [-4.94, 4.94, 12.35], [0.06, -0.0, 14.0], [-4.86, 4.91, 15.63], [-3.07, 9.83, 17.44], [-3.3, 6.58, 7.56], [1.65, 4.94, 9.03], [0.0, 3.29, 10.69], [1.65, 4.94, 12.35], [0.06, 3.25, 14.0], [1.76, 4.88, 15.68], [0.06, 3.18, 17.47], [3.29, 6.58, 7.56], [-1.65, 1.64, 9.03], [0.0, 6.59, 10.69], [-1.65, 1.65, 12.35], [0.07, 6.55, 13.98], [-1.51, 1.56, 15.63], [0.15, 6.49, 17.26], [0.19, 1.53, 30.87], [-3.6, 8.5, 30.12], [-4.26, 2.81, 30.12], [1.01, 7.3, 29.06], [-5.98, 3.58, 28.27], [-1.87, 7.72, 28.28], [1.83, 4.83, 27.26], [-5.17, 5.24, 26.39], [-1.05, 1.13, 26.39], [-2.29, 8.95, 25.44], [-4.34, 6.88, 24.5], [1.42, 6.07, 24.5], [0.19, 1.54, 23.57], [-3.53, 8.56, 22.6], [-4.38, 2.83, 22.64], [1.07, 7.27, 21.74], [-6.14, 3.51, 20.53], [-1.81, 7.62, 20.95], [1.81, 4.83, 19.67], [-4.72, 5.13, 18.76], [-1.56, 1.26, 18.77], [-1.46, 6.47, 30.87], [-1.95, 3.56, 30.12], [0.68, 4.45, 30.12], [-3.93, 5.66, 29.06], [-1.04, 5.22, 28.27], [-0.22, 2.78, 28.28], [-3.11, 3.18, 27.26], [-0.23, 6.89, 26.39], [-2.7, 6.07, 26.39], [-0.64, 4.01, 25.44], [-2.7, 1.94, 24.5], [-3.52, 4.42, 24.5], [-1.46, 6.47, 23.67], [-1.83, 3.54, 22.64], [0.62, 4.4, 22.59], [-3.99, 5.69, 21.74], [-1.1, 5.31, 20.94], [-0.09, 2.8, 20.6], [-3.11, 3.19, 20.13], [-1.52, 8.1, 18.52], [-1.51, 4.94, 18.51]], "largest_force_eV_per_A": 0.046}, "notes_on_the_results": {"warnings": ["The joined cell has rearranged, moving an atom of Ir in LuIr₂ by 1.8 Å, and another search could end elsewhere."]}, "run_times": ["structure search with the learned potential PET-MAD and D3 (77 atoms): 196 s on 16 vCPUs (AMD EPYC).", "r²SCAN+rVV10 relaxation of a slab in our DFT code, 6 runs (42 to 77 atoms): 69 to 1,312 s each on 16 vCPUs (Intel Xeon).", "r²SCAN+rVV10 single point of a slab in our DFT code, 6 runs (42 to 77 atoms): 101 to 1,011 s each on 16 vCPUs (Intel Xeon).", "r²SCAN+rVV10 relaxation of a slab in our DFT code (35 atoms): 26 s on 16 vCPUs (AMD EPYC).", "r²SCAN+rVV10 single point of a slab in our DFT code (35 atoms): 12 s on 16 vCPUs (AMD EPYC)."]}